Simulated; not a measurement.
{"property": "binding energies and charge levels of a defect pair", "host": "monoclinic ZrO₂", "formula": "ZrO2", "space_group": "P2_1/c", "defect": "La on a site of Zr next to an interstitial H", "symbol": "La_Zr–H_i", "method": "The defects' values and the gaps are calculated by DFT, and not measured. The main ones are the hybrid HSE06's, with PBE0's and r²SCAN's beside them where those were obtained. The program is the DFT code, a plane-wave PAW code, at 420 eV, with one mean-value k-point in each supercell. In every functional the cell is held at r²SCAN's lattice, and the host's sites and the distances between them are r²SCAN's. At each charge r²SCAN relaxed many starts in the small cell (sites, bonds made or broken, spins and random moves), and the best of those in the main cell. HSE06 then relaxed the best few at the charges that might be stable, with further starts where a carrier might settle on one atom. PBE0, whose gap is wider, relaxed HSE06's lowest states again. Charged cells have Kumagai and Oba's correction (Phys. Rev. B 89, 195205), by our own code, with the static permittivity. Band edges are the perfect crystal's in the same functional, a hybrid's from a coarse mesh plus r²SCAN's change to a fine one, and they aren't shifted to the measured gap. As a check of the size, r²SCAN's lowest structures were relaxed again in the large cell. There is no spin–orbit coupling, dispersion term or vibrational energy. Each run's spin is collinear and fixed. Open shells with no net spin were tried only on dangling bonds in a covalent crystal, or where some moments had turned over by themselves. Holes on separate anions were mostly tried only with parallel spins, so their net spin is undecided.", "known_error": "Against 60 measured levels of pairs, most of them in Si and none a deep one in an oxide, this method's HSE06 missed by 0.09 eV on average and by at most 0.42, so close levels or spins may be in the wrong order, and 14 of the 60 came out metastable or at or beyond a band's edge. Against 18 measured binding energies HSE06 missed by 0.21 eV on average and by at most 0.74, nearly always binding too strongly. Other functionals' values weren't checked against measurements. Levels in wide-gap oxides and nitrides are probably less sure, since they move with the share of exact exchange. The large cell moved about 95% of r²SCAN's levels and bindings by 0.09 eV or less, though it tends to move a layered host's further. Searching 61 defects again, with three times the random moves, found a lower state in HSE06 for 5 of them, by 0.2 to 0.5 eV, and at 7 of 183 stable charges.", "definitions": "The two parts are nearest neighbours of their kinds of site, and an interstitial lies beside its partner or on an atom beside it. A binding energy is the separate parts' energy less the pair's, so it's positive where they attract. At a fixed charge the parts share it in the cheapest way that their counted states allow, which may leave a hole (h⁺) or an electron (e⁻) to the crystal. At a given Fermi level each has its own stable charge, and electrons come and go at that level. A neutral defect is the lowest of its neutral state and its charged ones with their carriers given to the crystal, at the band's edge or self-trapped. Each charge has the lowest sites, shape and spin that were found for it, so a level may join states on unlike sites. Levels are thermodynamic. Stable charges, structures and unlabelled values are HSE06's. A level at or just beyond an edge is of a localised state, and may lie inside the real gap, above all where HSE06's is too narrow. Another functional's values are for the same charges, from its own valence band, and may lie outside its own gap. They're left out where no such state was obtained in it, or its lowest isn't counted. A state isn't counted if a carrier has over 30% of its weight spread on the far half of the atoms, so shallow, hydrogen-like levels are missing, and such a donor or acceptor shows as charged across the gap. Nor is one in which the host breaks down at an extreme charge, by joining its anions with more holes than the parts bring or by further atoms leaving their sites, though most that have a milder charge's shape do count, as do most pairs with v_O at +2. Such states weren't searched in full. A state's energy is its cell's less the perfect cell's, with its electrons exchanged at the valence band's top and no reservoir for its atoms. Its nearest atoms are in Å from its middle. An atom's moment is the spin in its share of the cell, which can be a neighbour's dangling bond's. A small v is a vacancy.", "notes_with_values_in_HSE06_unless_they_name_another_method": ["Some of these results are doubtful; see the notes after them."], "band_gap_eV": {"HSE06": 5.21, "PBE0": 5.97, "r2SCAN": 4.16}, "binding_energies": {"at_fixed_charge": [{"reaction": "La_Zr(+1) + H_i(+1) → La_Zr–H_i(+2)", "doubt": "Undecided, since in HSE06 it would move by -0.5 eV with the rearranged states that aren't counted.", "binding_eV": {"HSE06": 0.12, "PBE0": 0.13}}, {"reaction": "La_Zr(0) + H_i(+1) → La_Zr–H_i(+1)", "binding_eV": {"HSE06": 0.17, "PBE0": 0.17, "r2SCAN": 0.17, "r2SCAN_in_the_large_cell": 0.19}}, {"reaction": "La_Zr(-1) + H_i(+1) → La_Zr–H_i(0)", "binding_eV": {"HSE06": 0.4, "PBE0": 0.39, "r2SCAN": 0.36, "r2SCAN_in_the_large_cell": 0.38}}, {"reaction": "La_Zr(-1) + H_i(-1) → La_Zr–H_i(-2)", "binding_eV": {"HSE06": 0.12, "PBE0": 0.13, "r2SCAN": 0.18, "r2SCAN_in_the_large_cell": 0.17}}], "by_fermi_level_in_HSE06": [{"fermi_level": "the host's own trapped hole's", "reaction": "La_Zr(+2) + H_i(+1) + e⁻ → La_Zr–H_i(+2)", "doubt": "Undecided, since in HSE06 it would move by -0.4 eV with the rearranged states that aren't counted.", "binding_eV": {"HSE06": 0.02}}, {"fermi_level": "mid-gap", "reaction": "La_Zr(-1) + H_i(+1) → La_Zr–H_i(0)", "binding_eV": {"HSE06": 0.4}}, {"fermi_level": "the conduction band's bottom", "reaction": "La_Zr(-1) + H_i(-1) → La_Zr–H_i(-2)", "binding_eV": {"HSE06": 0.12}}], "between_neutral_defects_in_HSE06": {"binding_eV": {"HSE06": 4.67}, "with_their_carriers_in_the_crystal": []}}, "stable_charges_in_HSE06": [2, 1, 0, -2], "charge_transition_levels": [{"transition": "(+2/+1)", "above_valence_band_eV": {"HSE06": 0.31, "PBE0": 0.7}, "below_conduction_band_in_HSE06_eV": 4.9}, {"transition": "(+1/0)", "above_valence_band_eV": {"HSE06": 0.5, "PBE0": 0.89, "r2SCAN": -0.03, "r2SCAN_in_the_large_cell": -0.01}, "below_conduction_band_in_HSE06_eV": 4.7}, {"transition": "(0/-2)", "above_valence_band_eV": {"HSE06": 4.14, "PBE0": 4.52, "r2SCAN": 3.32, "r2SCAN_in_the_large_cell": 3.33}, "below_conduction_band_in_HSE06_eV": 1.07}], "levels_of_metastable_charges_between": [{"transition": "(0/-1)", "above_valence_band_eV": {"HSE06": 5.07}, "below_conduction_band_in_HSE06_eV": 0.14}, {"transition": "(-1/-2)", "above_valence_band_eV": {"HSE06": 3.21}, "below_conduction_band_in_HSE06_eV": 2.0}], "parts_alone": {"La_Zr": {"stable_charges_in_HSE06": [2, 1, 0, -1], "charge_transition_levels": [{"transition": "(+2/+1)", "above_valence_band_eV": {"HSE06": 0.28, "PBE0": 0.66}, "below_conduction_band_in_HSE06_eV": 4.93}, {"transition": "(+1/0)", "above_valence_band_eV": {"HSE06": 0.36, "PBE0": 0.74, "r2SCAN": -0.12, "r2SCAN_in_the_large_cell": -0.11}, "below_conduction_band_in_HSE06_eV": 4.85}, {"transition": "(0/-1)", "above_valence_band_eV": {"HSE06": 0.73, "PBE0": 1.11, "r2SCAN": 0.16, "r2SCAN_in_the_large_cell": 0.18}, "below_conduction_band_in_HSE06_eV": 4.47}]}, "H_i": {"stable_charges_in_HSE06": [1, -1], "charge_transition_levels": [{"transition": "(+1/-1)", "above_valence_band_eV": {"HSE06": 4.0, "PBE0": 4.39, "r2SCAN": 3.23, "r2SCAN_in_the_large_cell": 3.23}, "below_conduction_band_in_HSE06_eV": 1.21}], "levels_of_metastable_charges_between": [{"transition": "(+1/0)", "above_valence_band_eV": {"HSE06": 5.01}, "below_conduction_band_in_HSE06_eV": 0.2}, {"transition": "(0/-1)", "above_valence_band_eV": {"HSE06": 2.99}, "below_conduction_band_in_HSE06_eV": 2.22}]}}, "states": [{"method": "HSE06", "charge": 2, "stable_for_fermi_levels_eV": [0.0, 0.31], "net_spin_μB": 2, "structure": "One La lies on a 7-fold site of Zr, with 7 O at 2.35 to 2.46 Å and 1 H at 2.86 Å. One H lies between the sites, with 1 O at 0.97 Å. Those two atoms are 2.86 Å apart. Its largest moments, in μB, are 0.82 on O, 0.48 on O and 0.47 on O.", "energy_eV": {"HSE06": -2083.564}, "of_which_Kumagai_Oba_correction_eV": 0.425, "nearest_atoms": ["La 0.35 -1.39 -0.03", "H -0.35 1.39 0.03", "O -0.73 0.64 0.53", "O -1.29 2.94 -0.40", "O 1.08 2.57 1.33", "Zr -2.67 1.52 0.33", "O -1.79 -2.25 -0.47", "O 1.36 -2.83 1.51", "O 1.64 -2.88 -1.35", "O -0.40 -0.50 -2.12", "O 2.04 -0.04 -1.12", "O 1.53 -0.06 1.66", "O 1.50 2.48 -1.30", "Zr -0.02 1.09 2.62", "O -1.78 2.13 2.25", "Zr 0.44 4.07 -0.09", "O 3.63 -3.01 2.22", "O -3.65 -2.67 -1.35"], "next_state_found": {"method": "HSE06", "higher_by_eV": {"HSE06": 0.18}, "net_spin_μB": 2, "structure": "One La lies on a 7-fold site of Zr, with 7 O at 2.26 to 2.51 Å and 1 H at 2.90 Å. One H lies between the sites, with 1 O at 0.97 Å. Those two atoms are 2.90 Å apart. Its largest moments, in μB, are 0.77 on O, 0.48 on O and 0.45 on O."}}, {"method": "HSE06", "charge": 1, "stable_for_fermi_levels_eV": [0.31, 0.5], "net_spin_μB": 1, "structure": "One La lies on a 7-fold site of Zr, with 7 O at 2.29 to 2.45 Å and 1 H at 2.86 Å. One H lies between the sites, with 1 O at 0.97 Å. Those two atoms are 2.86 Å apart. Its largest moments, in μB, are 0.49 on O and 0.45 on O.", "energy_eV": {"HSE06": -2083.253}, "of_which_Kumagai_Oba_correction_eV": 0.144, "nearest_atoms": ["La 0.35 -1.39 -0.06", "H -0.35 1.39 0.06", "O -0.72 0.63 0.53", "O -1.30 2.91 -0.39", "O 1.09 2.53 1.32", "O 1.24 -2.86 1.46", "Zr -2.67 1.49 0.34", "O -1.79 -2.28 -0.47", "O 1.64 -2.90 -1.35", "O -0.40 -0.52 -2.15", "O 2.04 -0.05 -1.14", "O 1.56 -0.11 1.65", "O 1.50 2.45 -1.30", "Zr 0.01 1.03 2.62", "O -1.78 2.09 2.26", "Zr 0.44 4.04 -0.10", "O -3.65 -2.71 -1.34"], "next_state_found": {"method": "HSE06", "higher_by_eV": {"HSE06": 0.08}, "net_spin_μB": 1, "structure": "One H lies between the sites, with 1 O at 0.98 Å. One La lies on a 7-fold site of Zr, with 7 O at 2.24 to 2.46 Å. Those two atoms are 3.10 Å apart. Its largest moments, in μB, are 0.49 on O and 0.46 on O."}}, {"method": "HSE06", "charge": 0, "stable_for_fermi_levels_eV": [0.5, 4.14], "net_spin_μB": 0, "structure": "One H lies between the sites, with 1 O at 0.97 Å. One La lies on a 7-fold site of Zr, with 7 O at 2.26 to 2.46 Å. Those two atoms are 3.15 Å apart.", "energy_eV": {"HSE06": -2082.749}, "of_which_Kumagai_Oba_correction_eV": 0, "nearest_atoms": ["H 0.76 0.87 1.07", "La -0.76 -0.87 -1.07", "O 0.18 0.09 1.00", "O 0.47 2.47 1.90", "O 0.43 0.91 -1.80", "O 1.12 -2.02 -0.55", "O -1.62 -2.42 -2.56", "O 2.38 0.25 2.61", "Zr -1.40 1.47 1.70", "O 2.79 0.34 -0.02", "O -2.43 0.42 0.12", "O -2.02 0.34 -2.76", "O -2.04 -2.45 0.28", "Zr 1.84 -1.33 1.25", "O -0.52 0.75 3.54", "Zr 1.22 1.83 3.84"], "next_state_found": {"method": "HSE06", "higher_by_eV": {"HSE06": 0.03}, "net_spin_μB": 0, "structure": "One H lies between the sites, with 1 O at 0.97 Å. One La lies on a 7-fold site of Zr, with 7 O at 2.26 to 2.50 Å and 1 H at 2.80 Å. Those two atoms are 2.80 Å apart."}}, {"method": "HSE06", "charge": -1, "stable_for_fermi_levels_eV": null, "net_spin_μB": 1, "structure": "One H lies between the sites, with 1 O at 0.97 Å. One La lies on a 7-fold site of Zr, with 7 O at 2.26 to 2.46 Å. Those two atoms are 3.14 Å apart. Its largest moments, in μB, are 0.38 on Zr.", "energy_eV": {"HSE06": -2077.681}, "of_which_Kumagai_Oba_correction_eV": -0.01}, {"method": "HSE06", "charge": -2, "stable_for_fermi_levels_eV": [4.14, 5.21], "net_spin_μB": 0, "structure": "One H lies between the sites, with 2 Zr at 2.06 to 2.11 Å and 4 O at 2.25 to 2.32 Å. One La lies on a 7-fold site of Zr, with 7 O at 2.26 to 2.50 Å and 1 H at 2.64 Å. Those two atoms are 2.64 Å apart.", "energy_eV": {"HSE06": -2074.475}, "of_which_Kumagai_Oba_correction_eV": 0.134, "nearest_atoms": ["H -1.22 -0.20 0.46", "La 1.22 0.20 -0.46", "Zr -1.90 -0.14 2.40", "Zr -1.51 -2.23 -0.06", "O -0.82 -1.84 1.94", "O 0.20 2.10 0.23", "O -0.23 -1.36 -1.30", "O -3.23 -1.23 0.91", "O -2.70 1.43 1.13", "O 2.16 -1.34 1.03", "O 0.51 1.02 -2.57", "O 3.01 1.48 -1.59", "O 2.58 1.43 1.24", "O 2.63 -1.36 -1.81", "O -2.18 1.44 -1.51", "Zr -3.74 0.31 -0.51", "O -0.18 0.93 2.75", "O -2.73 -1.19 -1.76"], "next_state_found": {"method": "HSE06", "higher_by_eV": {"HSE06": 0.08}, "net_spin_μB": 0, "structure": "One La lies on a 7-fold site of Zr, with 7 O at 2.25 to 2.54 Å and 1 H at 2.37 Å. One H lies between the sites, with 2 Zr at 2.00 to 2.04 Å, 5 O at 2.12 to 2.39 Å and 1 La at 2.37 Å. Those two atoms are 2.37 Å apart."}}, {"method": "HSE06", "charge": -4, "stable_for_fermi_levels_eV": null, "net_spin_μB": 0, "structure": "One H lies between the sites, with 2 Zr at 1.96 to 2.09 Å, 3 O at 2.05 to 2.31 Å and 1 La at 2.24 Å. One La lies on a 7-fold site of Zr, with 1 H at 2.24 Å and 7 O at 2.28 to 2.53 Å. Those two atoms are 2.24 Å apart.", "energy_eV": {"HSE06": -2062.906}, "of_which_Kumagai_Oba_correction_eV": 0.782}], "search": {"charges_tried": [-4, -3, -2, -1, 0, 1, 2], "r2SCAN_relaxations_in_the_small_cell": 447, "r2SCAN_relaxations_in_the_main_cell": 37, "HSE06_relaxations": 27}, "host_crystal": {"lattice": "relaxed in r²SCAN", "primitive_cell_Å": ["5.1540 0.0000 -0.0098", "0.0000 5.2256 0.0000", "-0.8618 0.0000 5.2606"], "atoms_Å": ["Zr 0.9036 0.2201 1.5249", "Zr 3.3885 5.0055 3.7259", "Zr 3.8195 2.8328 1.0956", "Zr 0.4727 2.3927 4.1552", "O -0.1904 3.8812 2.7459", "O 4.4826 1.3444 2.5049", "O 4.0516 1.2684 5.1352", "O 0.2405 3.9572 0.1156", "O 1.6574 0.8734 3.4432", "O 2.6348 4.3522 1.8076", "O 2.2039 3.4861 4.4379", "O 2.0883 1.7394 0.8129"], "static_permittivity_in_r2SCAN_xx_yy_zz": [22.5, 21.0, 16.8], "supercells": {"small": {"atoms": 72, "nearest_image_Å": 9.6}, "main": {"atoms": 144, "nearest_image_Å": 12.5, "matrix": [[-1, -2, -1], [1, -2, 1], [-2, 1, 1]], "k_point": [0.23, -0.23, 0.208]}, "large": {"atoms": 288, "nearest_image_Å": 16}}}, "notes_on_the_results": {"notes_with_values_in_HSE06_unless_they_name_another_method": ["La_Zr–H_i(+2) has a state in which atoms of the host have joined or left their sites to take the further holes, which isn't counted. It would lie under the less positive charges for a Fermi level below 0.65 eV. The state that is given lies 0.49 eV above it.", "La_Zr(+1) has a state in which atoms of the host have joined or left their sites to take the further holes, which isn't counted. It would lie under the less positive charges for a Fermi level below 1.02 eV. The state that is given lies 0.96 eV above it.", "La_Zr(+2) has a state in which atoms of the host have joined or left their sites to take the further holes, which isn't counted. It would lie under the less positive charges for a Fermi level below 0.73 eV. The state that is given lies 0.82 eV above it.", "In HSE06 the host traps a hole by itself, 0.17 eV from the band's edge, so a further one that a defect holds no more than 0.05 eV deeper isn't counted."]}, "run_times": ["search of many r²SCAN relaxations, four at a time, in the small cell, 10 runs (72 to 73 atoms): 749 to 1,962 s each on 16 vCPUs (AMD EPYC).", "r²SCAN relaxation, in the main cell, 38 runs: 39 to 371 s each on 8 vCPUs (AMD EPYC).", "HSE06 band edges, in the primitive cell (12 atoms): 15 s on 32 vCPUs (AMD EPYC).", "r²SCAN band edges, in the primitive cell, 2 runs (12 atoms): 4 to 33 s each on 32 vCPUs (AMD EPYC).", "HSE06 relaxation, in the main cell, 28 runs: 6 to 37 s each on one H100.", "r²SCAN relaxation, in the large cell, 4 runs: 4 to 11 s each on one H100.", "PBE0 relaxation, in the main cell, 5 runs: 5 to 10 s each on one H100.", "PBE0 band edges, in the primitive cell (12 atoms): 13 s on 32 vCPUs (AMD EPYC)."]}